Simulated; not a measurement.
{"formula": "InZrS2", "space_group": "P3m1", "property": "electric field gradients and quadrupole couplings", "method": {"name": "r²SCAN+rVV10", "program": "dft", "known_error": "In our tests on 74 crystals, 83 quadrupole couplings of various elements lay typically 10% from the measured ones, and within 25% four times in five, though small ones can be far off."}, "notes": ["The gradients are for atoms at rest. Vzz is the tensor's principal value of largest size. A coupling is the size of eQVzz/h, for the isotope's tabulated quadrupole moment Q (Stone, IAEA, INDC(NDS)-0833, 2021). A site's number counts its element's sites in the structure's order.", "Spin–orbit coupling is left out, which can move the gradients at and beside In. In our tests it moved some heavy elements' by next to nothing, and Bi's in Bi₂Se₃ by over half."], "caution": "Some of these results are doubtful; see the notes after them.", "structure": {"cell": {"a": 3.566, "c": 8.644}, "sites": [["In", "1a", 0, 0, 0], ["Zr", "1b", "1/3", "2/3", 0.4955], ["S", "1a", 0, 0, 0.6723], ["S", "1c", "2/3", "1/3", 0.3187]], "relaxed_in": "r²SCAN+rVV10", "starting_structure": "a calculated one from the Alexandria database"}, "values": {"sites": {"In": {"Vzz_1e21_V_per_m2": 7.95, "asymmetry": 0.0, "Vzz_axis": "along c (towards a neighbouring S)", "isotope": "115In", "quadrupole_coupling_size_MHz": 148, "highest_NQR_line_MHz": 24.7}, "Zr": {"Vzz_1e21_V_per_m2": -2.62, "asymmetry": 0.0, "isotope": "91Zr", "quadrupole_coupling_size_MHz": 11.1, "highest_NQR_line_MHz": 3.34}, "S1": {"Vzz_1e21_V_per_m2": 2.83, "asymmetry": 0.0, "isotope": "33S", "quadrupole_coupling_size_MHz": 4.75, "highest_NQR_line_MHz": 2.37}, "S2": {"Vzz_1e21_V_per_m2": 1.69, "asymmetry": 0.0, "isotope": "33S", "quadrupole_coupling_size_MHz": 2.84, "highest_NQR_line_MHz": 1.42}}}, "ground_state": {"method": "r²SCAN+rVV10", "program": "dft", "energy_above_hull_meV_per_atom": 49, "magnetic_order": "none"}, "notes_on_the_results": {"notes": ["By Löwdin's projections, In's p orbital along the axis of Vzz holds 0.34 electrons, and the two across it 0.51 each on average. These counts move charge from anions to cations, so they compare only between sites with like neighbours, and to about 0.03 electron. In our tests an imbalance of under 0.2 electron followed the gradient poorly.", "At Zr, S1 and S2, a coarser mesh of k-points may change the gradient by up to a quarter, or by 0.04 × 10²¹ V/m² where it is small.", "The remaining notes are on the crystal's structure and ground state.", "Another structure of this formula, one from Alexandria in space group P-3m1, lies 11 meV per atom below the crystal."]}, "run_times": {"this_property": ["r²SCAN+rVV10 single point with electric field gradients, 2 runs (4 atoms): 11 s (4,608 k-points) and 29 s (11,979 k-points) on 16 vCPUs (Intel Xeon).", "r²SCAN+rVV10 single point (4 atoms, 2,888 k-points): 49 s on 4 vCPUs (Intel Xeon).", "Together these used 14 vCPU-minutes."]}}